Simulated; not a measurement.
{"film": "amorphous In–Ga oxide (In:Ga = 3:1)", "defect": "one added H", "series": "Added H atoms in amorphous In–Ga oxide (In:Ga = 3:1), from site to site", "method": "Plane-wave PAW DFT in our DFT code, at the one k-point (¼, ¼, ¼) and at the film's own fixed lattice. r²SCAN found the structures, with the middle of a smooth cutoff at 330 eV in the searches and then at 540 eV. HSE06, DD-PBE0 and HISS are single points at those structures, at 510 eV. DD-PBE0 has 1/ε∞ = 0.255 of exact exchange, by the film's calculated ε∞, and HISS is a double range-separated hybrid. An even number of electrons was relaxed without spin, and then tested for a lower magnetic state in r²SCAN, but in the hybrids only at saddles with a narrow gap. \"HSE06, relaxed\" is no single point, but has each structure converged again in HSE06. At each charge DFT relaxed starting structures about the site, and for a full shell that stayed there a learned potential proposed more. The lowest form at the site was taken, which needn't be the lowest in the cell. Where hops were searched, it then settled, step by step, into any lower minimum that it reaches with its electrons kept, either over less than 0.2 eV or, if that minimum is no hop away, by a way no higher than its lowest hop. Values are for the settled form unless they say otherwise. H was searched throughout one sphere, of radius 3.5 Å about an O, so its forms lie at different places. At +1 it's a hydroxyl. At −1 it was searched as H⁻ on metal, and separately as a hydroxyl beside two electrons that metals trap within 4.2 Å of the H, and a level takes the lower of those in each method unless it says otherwise. That second search mostly began by drawing two metals together as the O between them made way. It had no learned potential, hops or settling, so how fast its form arises is unknown, and charge 0 wasn't started from it. A hop moves an O or H by over 1.5 Å to another site, or changes what an H is bonded to. It keeps any trapped electrons at every minimum and saddle on its way, and in r²SCAN has a barrier back of at least 0.15 eV. Its barrier is r²SCAN's highest saddle over the start, with no zero-point energy or correction for images. Where it has several, those within 0.1 eV of that one were tested too, and some lower ones, as where its prefactor is large. Its rate adds the waiting time over any of them that lengthens the wait by a quarter or more in some method. An untested one may still be the slowest. A rate is along that one way, and counts no time in any minimum but the start. A hop's end may fall further. A single hop may be undone, so these aren't the activation energies of diffusion. Climbing-image nudged elastic bands (NEBs) ran towards the likeliest neighbouring minima. A saddle was sought at each hump, and any that converged was relaxed down both sides, until saddles, or NEBs with no hump, joined the two ends, or a few rounds had run. The lowest hops found are given, with each sort of end in turn. Rates are from harmonic transition-state theory with quantum modes and no thermal expansion, times Skodje and Truhlar's tunnelling factor for a parabolic barrier. A prefactor is one saddle's rate divided by exp(−barrier/kT), so it includes the zero-point energy, which the barrier leaves out. Every method's rate has r²SCAN's prefactor, in which any other mode within 15 cm⁻¹ of zero counts as 15. The modes are the whole cell's, at the lower cutoff. Structures and charges are r²SCAN's. In, Ga and Zn count as bonded to O within 2.65, 2.35 and 2.5 Å, and to H within 2.45, 2.2 and 2.25. A bond to O is broken or made if it passes that by 0.15 Å on both sides. Coordinates are in Å from the O, the vacant site, the H or the middle of two H.", "film's_making": "The film is modelled by 8 cubic, periodic and stoichiometric cells of 180 atoms, with no surface and no hydrogen of their own. A learned potential cooled each from a melt, at 10 K/ps from 1,900 to 700 K, at no pressure. r²SCAN relaxed the cells to zero pressure, though a cube keeps a shear stress of about 1 GPa, and aged them: it put a vacancy (neutral, and +2) or a proton at each O, or a hydride beside each metal atom, relaxed, undid that and relaxed again, and kept any form that was over 0.04 eV lower with no O–O or metal–metal bond. A wider search can still find lower ones. A sputtered or ALD film isn't made so, and its structure may differ.", "known_errors": "At 34 sites r²SCAN's search was repeated with twice the effort and another seed. Of their 50 lowest barriers, 37 stayed within 0.05 eV. The rest moved by a median of 24%, and three several-fold, mostly as the defect began in another form. At the full cutoff and with opposite finite differences, 12 hops' r²SCAN prefactors moved by 0.08 of a decade (root mean square; 20%), but the harmonic approximation itself wasn't tested. Converged again in cells eight times as large, in r²SCAN at the lower cutoff, 61 barriers moved by 0.10 eV (root mean square; 12% of their mean), and most where the defect rearranges the film widely. Nine more had saddles whose filled level lay over r²SCAN's conduction edge or within 0.3 eV of it, and at least four of those ionised. Even with their electrons kept at the defect, the nine fell by 25% on average (17% in HSE06 at those structures), and two by over 75%. At the same structures, 31 r²SCAN barriers differed in VASP by 0.05 eV (root mean square; 6%). Against the RPA at the same structures, 36 barriers of defects with H were on average 12% lower in r²SCAN, and 7 to 8% in HSE06 and DD-PBE0, while HISS's scattered by 12%. For 24 of bare vacancies, the root mean square difference was 5% in HSE06 and DD-PBE0, 10% in r²SCAN and 14% in HISS. ", "lab_check": "We found no measurement of single hops in a film, or of H⁻'s, so only H⁺'s long-range diffusion was tested. For H⁺ in crystalline In₂O₃, HSE06's diffusivity at 450 °C was 6 times the measured one, within our bar of 30 times, but its activation energy was 44% (0.21 eV) too high, which misses our bar of 25%. In amorphous InGaZnO₄, HSE06's diffusivity (a geometric mean of eight cells) was off from four measured ones by a factor of 12 (from the logarithms' root mean square), within the bar of 30, being about 12 times too low at 100 °C and 19 times too high at 400. Its activation energy was 54% (0.44 eV) over the slope through those four, which misses the bar of 25%, and the other methods' were 46 to 68% over. The search was widened after the first comparison, in which HSE06 had a factor of 14 and 61%. The four are from one study, by way of a later paper's figure, of films rich in H whose ratio we took to be 1:1:1, and don't lie on one line: deuterium's slope up to 200 °C is 0.89 eV, and H's from 300 °C is 1.29. In crystalline ZnO, where we set no bar as measured slopes disagree, HSE06's diffusivity at 300 °C was about 85 times two measured ones, which traps may lower. Models of films' anneals and transistors' drift that were built on like calculations have missed their tests against measurements.", "cell": {"atoms": "In54 Ga18 O108", "side_Å": 13.26, "film's_density_g/cm³": 6.51}, "site": "cell 7, site 156, an O that was chosen at random, apart from its cell's others", "charges": [{"charge": "+1", "start": {"hydrogen_is": "a hydroxyl", "hydrogen": [{"nearest_O_Å": 1.004, "next_O_Å": 1.6, "between_those_O_Å": 2.6, "nearest_O's_metals": "In at 2.24 Å (6 O), In at 2.28 Å (5 O), In at 2.33 Å (6 O)", "Bader_charge_e": 0.62}]}, "search": "17 relaxations at neighbouring places, 31 NEBs and 34 saddles", "hops": [{"hop": "the proton moves to another O", "saddles_on_the_way": 1, "H_moves_Å": [1.68], "film's_change": {"furthest_move": "In by 0.49 Å"}, "saddle": {"its_unstable_mode_moves_most": "H", "hydrogen": [{"nearest_O_Å": 1.238, "next_O_Å": 1.24, "between_those_O_Å": 2.45, "nearest_O's_metals": "Ga at 2.11 Å (5 O), In at 2.20 Å (6 O), In at 2.28 Å (6 O)", "Bader_charge_e": 0.59}], "atoms_within_3.5_Å_of_the_moving_H_xyz": "H 0.00 0.00 0.00; O 0.41 0.63 -0.99; O -0.37 -0.32 1.14; In -2.23 0.48 0.23; In 2.25 -0.46 -0.45; O 0.83 -2.23 -0.41; In 0.75 1.37 1.86; O -1.99 -0.15 -1.71; O -1.42 2.18 1.22; Ga -0.63 0.66 -2.81; O 2.48 0.15 1.63; In -0.29 -2.05 2.55; In 1.60 2.50 -1.54; O 1.06 3.17 0.70", "imaginary_wavenumber_cm⁻¹": 1180}, "end": {"hydrogen_is": "a hydroxyl", "hydrogen": [{"nearest_O_Å": 0.986, "next_O_Å": 1.83, "between_those_O_Å": 2.75, "nearest_O's_metals": "Ga at 2.05 Å (5 O), In at 2.26 Å (6 O), In at 2.29 Å (6 O)", "Bader_charge_e": 0.6}]}, "end_over_the_start_eV": {"r²SCAN": 0.81, "HSE06": 0.75, "DD-PBE0": 0.75, "HISS": 0.68, "HSE06, relaxed": 0.75}, "barrier_eV": {"r²SCAN": 1.04, "HSE06": 1.04, "DD-PBE0": 1.05, "HISS": 1.09, "HSE06, relaxed": 1.05}, "barrier's_range_across_methods": {"eV": 0.05, "percent_of_their_mean": 4}, "zero-point_change_eV": -0.12, "rates": {"100 °C": {"prefactor_THz": 1500.0, "log10_of_the_rate_per_second": {"r²SCAN": 1.1, "HSE06": 1.1, "DD-PBE0": 1.0, "HISS": 0.5, "HSE06, relaxed": 1.0}, "range_in_decades": 0.6, "H's_rate_over_D's": 4.4}, "250 °C": {"prefactor_THz": 430.0, "log10_of_the_rate_per_second": {"r²SCAN": 4.6, "HSE06": 4.6, "DD-PBE0": 4.5, "HISS": 4.2, "HSE06, relaxed": 4.5}, "range_in_decades": 0.4, "H's_rate_over_D's": 2.8}, "400 °C": {"prefactor_THz": 240.0, "log10_of_the_rate_per_second": {"r²SCAN": 6.6, "HSE06": 6.6, "DD-PBE0": 6.5, "HISS": 6.2, "HSE06, relaxed": 6.5}, "range_in_decades": 0.3, "H's_rate_over_D's": 2.3}}}, {"hop": "the proton moves to another O", "saddles_on_the_way": 2, "H_moves_Å": [2.66], "film's_change": {"furthest_move": "O by 0.59 Å", "move_over_0.5_Å": "1 O", "bonds_broken": "2 In–O", "bonds_made": "2 In–O"}, "saddle": {"its_unstable_mode_moves_most": "H", "hydrogen": [{"nearest_O_Å": 1.008, "next_O_Å": 1.6, "between_those_O_Å": 2.55, "nearest_O's_metals": "Ga at 1.88 Å (4 O), In at 2.11 Å (5 O)", "Bader_charge_e": 0.6}], "atoms_within_3.5_Å_of_the_moving_H_xyz": "H 0.00 0.00 0.00; O -0.99 0.13 -0.14; O 1.51 0.50 0.16; In -0.34 1.76 -1.31; Ga -1.65 0.36 1.61; In 1.38 -1.22 1.57; O -0.25 -0.20 2.63; O 0.06 -2.58 0.69; O 2.20 -1.39 -1.66; In 0.41 -2.79 -1.31; O 0.22 3.24 0.05; O -0.52 0.85 -3.11; O -2.09 -2.10 -1.55; In 2.33 2.36 0.78; O 1.72 1.84 -2.33", "imaginary_wavenumber_cm⁻¹": 104}, "end": {"hydrogen_is": "a hydroxyl", "hydrogen": [{"nearest_O_Å": 0.992, "next_O_Å": 1.8, "between_those_O_Å": 2.78, "nearest_O's_metals": "Ga at 1.93 Å (4 O), In at 2.19 Å (6 O), Ga at 2.29 Å (5 O)", "Bader_charge_e": 0.6}]}, "end_over_the_start_eV": {"r²SCAN": 0.48, "HSE06": 0.52, "DD-PBE0": 0.52, "HISS": 0.59, "HSE06, relaxed": 0.52}, "barrier_eV": {"r²SCAN": 1.05, "HSE06": 1.08, "DD-PBE0": 1.08, "HISS": 1.15, "HSE06, relaxed": 1.07}, "barrier's_range_across_methods": {"eV": 0.1, "percent_of_their_mean": 9}, "zero-point_change_eV": -0.03, "rates": {"100 °C": {"prefactor_THz": 25.0, "log10_of_the_rate_per_second": {"r²SCAN": -0.8, "HSE06": -1.1, "DD-PBE0": -1.2, "HISS": -2.1, "HSE06, relaxed": -1.0}, "range_in_decades": 1.3, "H's_rate_over_D's": 1.1}, "250 °C": {"prefactor_THz": 24.0, "log10_of_the_rate_per_second": {"r²SCAN": 3.2, "HSE06": 3.0, "DD-PBE0": 3.0, "HISS": 2.3, "HSE06, relaxed": 3.1}, "range_in_decades": 0.9, "H's_rate_over_D's": 1.1}, "400 °C": {"prefactor_THz": 24.0, "log10_of_the_rate_per_second": {"r²SCAN": 5.5, "HSE06": 5.3, "DD-PBE0": 5.3, "HISS": 4.8, "HSE06, relaxed": 5.4}, "range_in_decades": 0.7, "H's_rate_over_D's": 1.1}}}, {"hop": "the proton moves to another O", "saddles_on_the_way": 1, "H_moves_Å": [1.61], "film's_change": {"furthest_move": "O by 0.62 Å", "move_over_0.5_Å": "1 O", "bonds_broken": "1 In–O", "bonds_made": "1 In–O"}, "saddle": {"its_unstable_mode_moves_most": "H", "hydrogen": [{"nearest_O_Å": 1.181, "next_O_Å": 1.25, "between_those_O_Å": 2.38, "nearest_O's_metals": "In at 2.10 Å (5 O), In at 2.19 Å (6 O), In at 2.29 Å (6 O)", "Bader_charge_e": 0.61}], "atoms_within_3.5_Å_of_the_moving_H_xyz": "H 0.00 0.00 0.00; O -0.11 0.11 -1.17; O 0.48 -0.44 1.07; In 1.50 -1.40 -0.58; O -1.38 1.84 0.69; In -1.45 0.16 1.97; In 1.10 1.93 -1.25; In 1.76 0.84 2.15; O 2.74 0.47 -0.91; O 0.00 -2.79 -1.07; O 1.49 2.48 0.80; In -2.61 -1.51 -0.83; O -2.57 -1.39 1.16; In -0.40 -0.19 -3.23", "imaginary_wavenumber_cm⁻¹": 859}, "end": {"hydrogen_is": "a hydroxyl", "hydrogen": [{"nearest_O_Å": 0.997, "next_O_Å": 1.68, "between_those_O_Å": 2.53, "nearest_O's_metals": "In at 2.13 Å (6 O), In at 2.21 Å (6 O), In at 2.31 Å (5 O)", "Bader_charge_e": 0.6}]}, "end_over_the_start_eV": {"r²SCAN": 0.94, "HSE06": 0.94, "DD-PBE0": 0.94, "HISS": 0.98, "HSE06, relaxed": 0.92}, "barrier_eV": {"r²SCAN": 1.11, "HSE06": 1.09, "DD-PBE0": 1.1, "HISS": 1.13, "HSE06, relaxed": 1.09}, "barrier's_range_across_methods": {"eV": 0.03, "percent_of_their_mean": 3}, "zero-point_change_eV": -0.11, "rates": {"100 °C": {"prefactor_THz": 440.0, "log10_of_the_rate_per_second": {"r²SCAN": -0.3, "HSE06": -0.1, "DD-PBE0": -0.2, "HISS": -0.6, "HSE06, relaxed": -0.1}, "range_in_decades": 0.5, "H's_rate_over_D's": 3.5}, "250 °C": {"prefactor_THz": 170.0, "log10_of_the_rate_per_second": {"r²SCAN": 3.5, "HSE06": 3.7, "DD-PBE0": 3.6, "HISS": 3.4, "HSE06, relaxed": 3.7}, "range_in_decades": 0.3, "H's_rate_over_D's": 2.5}, "400 °C": {"prefactor_THz": 100.0, "log10_of_the_rate_per_second": {"r²SCAN": 5.7, "HSE06": 5.8, "DD-PBE0": 5.8, "HISS": 5.6, "HSE06, relaxed": 5.8}, "range_in_decades": 0.3, "H's_rate_over_D's": 2.1}}}]}, {"charge": "−1", "start": {"hydrogen_is": "H on metal", "hydrogen": [{"nearest_O_Å": 2.375, "its_metals": "In at 1.95 Å (4 O), In at 2.07 Å (5 O), In at 2.08 Å (4 O), In at 2.43 Å (6 O)", "Bader_charge_e": -0.5}]}, "search": "64 relaxations at neighbouring places, 24 NEBs and 34 saddles", "ionising": "It can give electrons to the conduction band, as it becomes a hydroxyl. In r²SCAN the lowest such way found has its top 0.50 eV over the start. That is only an upper bound, and has no rate, since the band lies well over its true edge at this k-point.", "hops": [{"hop": "H moves among the metals", "saddles_on_the_way": 1, "H_moves_Å": [3.39], "film's_change": {"furthest_move": "O by 0.37 Å"}, "saddle": {"its_unstable_mode_moves_most": "H", "hydrogen": [{"nearest_O_Å": 2.231, "its_metals": "In at 1.72 Å (4 O)", "Bader_charge_e": -0.33}], "atoms_within_3.5_Å_of_the_moving_H_xyz": "H 0.00 0.00 0.00; In -1.62 0.17 -0.56; O 1.52 -1.35 -0.93; O 1.08 1.81 -1.12; O -1.93 0.47 1.54; O 1.79 0.97 1.51; In 2.50 0.40 -0.38; In -0.22 1.68 1.94; In 0.77 -2.57 0.45; O 0.10 -1.77 2.20; O -2.15 -1.61 -1.54; O -1.30 0.76 -2.70; In 0.69 1.50 -3.08", "imaginary_wavenumber_cm⁻¹": 94}, "end": {"hydrogen_is": "H on metal", "hydrogen": [{"nearest_O_Å": 1.982, "its_metals": "In at 1.73 Å (4 O), In at 2.22 Å (5 O)", "Bader_charge_e": -0.3}]}, "end_over_the_start_eV": {"r²SCAN": 0.1, "HSE06": -0.01, "DD-PBE0": -0.02, "HISS": -0.14, "HSE06, relaxed": -0.01}, "barrier_eV": {"r²SCAN": 0.28, "HSE06": 0.21, "DD-PBE0": 0.21, "HISS": 0.14, "HSE06, relaxed": 0.22}, "barrier's_range_across_methods": {"eV": 0.13, "percent_of_their_mean": 64}, "zero-point_change_eV": -0.01, "rates": {"100 °C": {"prefactor_THz": 1.8, "log10_of_the_rate_per_second": {"r²SCAN": 8.5, "HSE06": 9.4, "DD-PBE0": 9.5, "HISS": 10.3, "HSE06, relaxed": 9.3}, "range_in_decades": 1.8, "H's_rate_over_D's": 1.2}, "250 °C": {"prefactor_THz": 1.8, "log10_of_the_rate_per_second": {"r²SCAN": 9.6, "HSE06": 10.2, "DD-PBE0": 10.3, "HISS": 10.9, "HSE06, relaxed": 10.1}, "range_in_decades": 1.3, "H's_rate_over_D's": 1.1}, "400 °C": {"prefactor_THz": 1.8, "log10_of_the_rate_per_second": {"r²SCAN": 10.2, "HSE06": 10.7, "DD-PBE0": 10.7, "HISS": 11.2, "HSE06, relaxed": 10.6}, "range_in_decades": 1.0, "H's_rate_over_D's": 1.1}}}, {"hop": "H moves among the metals", "saddles_on_the_way": 2, "H_moves_Å": [4.68], "film's_change": {"furthest_move": "O by 0.36 Å", "bonds_made": "1 In–O"}, "saddle": {"its_unstable_mode_moves_most": "H", "hydrogen": [{"nearest_O_Å": 2.362, "its_metals": "In at 1.92 Å (5 O)", "Bader_charge_e": -0.44}], "atoms_within_3.5_Å_of_the_moving_H_xyz": "H 0.00 0.00 0.00; In 1.05 -1.59 0.16; O -1.62 1.70 -0.27; O -1.18 -1.81 1.00; O 2.06 -0.33 -1.29; In 0.58 1.00 2.33; Ga 0.02 2.61 -0.20; O 1.76 -0.60 1.88; Ga -1.30 1.06 -2.14; O 1.51 2.14 0.77; In -2.69 -0.50 0.36; O 0.31 2.24 -1.97; O -2.68 -0.24 -1.73; In 3.08 1.23 -0.46; O -0.35 0.17 -3.47", "imaginary_wavenumber_cm⁻¹": 229}, "end": {"hydrogen_is": "H on metal", "hydrogen": [{"nearest_O_Å": 2.133, "its_metals": "Ga at 1.80 Å (4 O), In at 1.83 Å (5 O)", "Bader_charge_e": -0.45}]}, "end_over_the_start_eV": {"r²SCAN": 0.37, "HSE06": 0.43, "DD-PBE0": 0.43, "HISS": 0.49, "HSE06, relaxed": 0.44}, "barrier_eV": {"r²SCAN": 0.79, "HSE06": 0.81, "DD-PBE0": 0.81, "HISS": 0.87, "HSE06, relaxed": 0.81}, "barrier's_range_across_methods": {"eV": 0.08, "percent_of_their_mean": 10}, "zero-point_change_eV": -0.08, "rates": {"100 °C": {"prefactor_THz": 150.0, "log10_of_the_rate_per_second": {"r²SCAN": 3.5, "HSE06": 3.3, "DD-PBE0": 3.2, "HISS": 2.5, "HSE06, relaxed": 3.2}, "range_in_decades": 1.1, "H's_rate_over_D's": 1.7}, "250 °C": {"prefactor_THz": 110.0, "log10_of_the_rate_per_second": {"r²SCAN": 6.4, "HSE06": 6.2, "DD-PBE0": 6.2, "HISS": 5.7, "HSE06, relaxed": 6.2}, "range_in_decades": 0.8, "H's_rate_over_D's": 1.5}, "400 °C": {"prefactor_THz": 89.0, "log10_of_the_rate_per_second": {"r²SCAN": 8.0, "HSE06": 7.9, "DD-PBE0": 7.9, "HISS": 7.5, "HSE06, relaxed": 7.9}, "range_in_decades": 0.6, "H's_rate_over_D's": 1.4}}}]}], "note_on_the_runs": "A run of rough relaxations has up to four, with the time of all and the steps of the longest.", "run_times": ["rough r²SCAN relaxations of a search, in our DFT code, 11 runs (181 atoms): 61 to 574 s each on 8 vCPUs (AMD EPYC, Intel Xeon).", "rough r²SCAN bands, with their saddles and descents, in our DFT code, 54 runs (181 atoms): 89 to 5,122 s each on 8 vCPUs (AMD EPYC, Intel Xeon).", "r²SCAN saddle search and single point, in our DFT code, 6 runs (181 atoms): 211 to 1,006 s each on 8 vCPUs (AMD EPYC, Intel Xeon).", "single points in HSE06, DD-PBE0, HISS, with the search for lower states, in our DFT code, 10 runs (181 atoms): 42 to 68 s each on one H100.", "HSE06 saddle search and single point, in our DFT code, 5 runs (181 atoms): 31 to 51 s each on one H100.", "r²SCAN relaxation and single point, in our DFT code, 5 runs (181 atoms): 179 to 882 s each on 8 vCPUs (AMD EPYC, Intel Xeon).", "HSE06 relaxation and single point, in our DFT code, 5 runs (181 atoms): 23 to 27 s each on one H100.", "the whole cell's rough r²SCAN force constants, by finite differences, in our DFT code, 7 runs (181 atoms): 209 to 264 s each on one H100.", "rough r²SCAN relaxations of a search, in our DFT code, 12 runs (181 atoms): 155 to 2,565 s each on 4 vCPUs (AMD EPYC, Intel Xeon).", "rough r²SCAN bands, with their saddles and descents, in our DFT code (181 atoms): 2,830 s on 4 vCPUs (Intel Xeon)."]}